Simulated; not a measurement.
{"formula": "TiFeGe", "space_group": "I4/mmm", "property": "Bader charges", "method": {"name": "r²SCAN, with Bader's analysis of the density", "program": "our DFT code", "known_error": "In our tests on over 100 crystals, our DFT code's and VASP's mean charges of an element differed by 0.01 e in the median, and by about 0.3 e at most, in perchlorates, where our DFT code's match a calculation with all the electrons."}, "notes": ["A Bader charge is not an oxidation state: in a salt it's usually smaller, and in an alloy it also counts how the atoms share the space.", "Our own script averages the atoms' charges, and gives any maximum of the density on a bond between two like atoms of a non-metal or metalloid to those atoms.", "Electrons between the atoms, as in an electride, count as an atom's unless the density has a maximum there.", "The remaining notes are on the crystal's structure and ground state.", "r²SCAN puts the magnetic metals Cr, Fe and Co too low in energy beside many of their compounds, so one that has been made can seem unstable, most of all where that element is among its competing phases.", "r²SCAN can give a metal moments that are too large, or that the real one lacks, and can choose the wrong order."], "caution": "The crystal's structure or ground state is in some doubt; see the notes after the results.", "values": {"mean_charges_e": {"Ti": 1.32, "Fe": 0.03, "Ge": -1.35}, "mean_basin_volumes_Å3": {"Ti": 10.8, "Fe": 12.5, "Ge": 20.2}}, "structure": {"cell": {"a": 3.605, "c": 13.404}, "sites": [["Ti", "4e", 0, 0, 0.1712], ["Fe", "4c", 0, 0.5, 0], ["Ge", "4e", 0, 0, 0.3664]], "relaxed_in": "r²SCAN", "starting_structure": "a calculated one from the Alexandria database"}, "ground_state": {"method": "r²SCAN", "program": "our DFT code", "energy_above_hull_meV_per_atom": 11, "magnetic_order": "ferromagnetic"}, "notes_on_the_results": {"notes": ["The remaining notes are on the crystal's structure and ground state.", "The crystal lies 11 meV per atom above another structure of this formula, one from our own calculations in space group Pnma."]}, "run_times": {"this_property": ["Our DFT code, r²SCAN single point with Bader charges (6 atoms, 1,024 k-points, spin-polarised): 2.0 min on 4 vCPUs (Intel Xeon)."]}}